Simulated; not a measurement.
{"material": "amorphous Sb₃₉As₁₈Te₄₃", "family": "selector and phase-change alloys", "design": {"base": "Te", "second": "As", "second_percent": 18, "third": "Sb", "third_percent": 39, "fourth": null, "fourth_percent": 0}, "nominal_atomic_percent": {"As": 18.0, "Sb": 39.0, "Te": 43.0}, "method": "One cell of this glass, which learned potentials quenched from the melt and DFT then relaxed. One cell's values scatter about the glass's. The melts were cooled under a load, which was chosen to bring six trial glasses near their measured densities. So fast a quench leaves more disorder than a real glass has, and the composition may really crystallise or unmix. The cells were relaxed in r²SCAN+rVV10 at one k-point, without spin, first by VASP and then more tightly by our DFT code, which moved this cell's atoms by up to 0.54 Å. The density, the neighbours, the spectrum and HSE06's levels are our DFT code's, of the cells as it left them. The moduli, the formation energy and any dielectric constant are VASP's, of the cells as VASP had left them. A cell counts as relaxed if no force is over 0.15 eV/Å. A learned potential proposes how the ions follow a strain or a field, and directions in which it slides are pinned. That can leave one cell's modulus a fifth too high. The moduli are Voigt's averages, an upper bound. Neighbours are counted within 0.4 Å of the sum of their covalent radii but not across four-membered rings, and their means are over the atoms. The mean bond length averages each kind of bond's median. The formation energy is from the elements' crystals and molecules, whose runs had their own cutoff and k-meshes, with no correction. The electrons' responses are plain r²SCAN's. The spectrum is our DFT code's, of independent electrons on a 2×2×2 mesh, with the empty bands raised by HSE06's shift. Tauc's line is fitted where α is 100,000 to 400,000 per cm. The index is at 1550 nm, from that spectrum alone. The index leaves out the defects' absorption, below the Tauc gap or under 0.25 eV in r²SCAN. From that cut up to the foot of the range of Tauc's fit, or to 0.2 eV above the cut if that is higher, ε₂ is capped by a curve of Tauc's form, (1 − cut/E)², which is scaled to meet the spectrum there, so that ε₂ falls to zero with no step. That shape is a choice. The cut, and the share of ε₂ that the cap keeps, are the whole glass's. A nearly gapless cell's index can be a fifth from the others'. In plain r²SCAN this cell's gap is 0.63 eV at Γ, but 0.39 eV on the spectrum's mesh, so a gap at Γ overstates its band gap.", "check_against_measurements": {"summary": "Against measurements on chalcogenide films and glasses, this method's mean error, and its root-mean-square error in a change, were: density 3% low and 4% (32 cases, and 1 with no value); Young's modulus 14% low and 20% (32 cases); index 7% high and 11% (18 cases); dielectric constant κ 4% high and 24% (8 cases, and 2 with no value); Tauc gap 22% low and 29% (27 cases). Over amorphous materials of all sorts, they were 1% high and 2% for 50 bond lengths, and 1% high and 13% for 53 coordination numbers. Between like materials the Tauc gap did no better than predicting no change. There were too few cases to judge dielectric constant κ. No formation energy or thermal conductivity was compared. The check didn't have the cap on the spectrum, or our DFT code's relaxation, spectra and levels, so the errors with those are untested.", "properties": {"density": {"bar": "met", "least_change_taken_as_resolved": "10%"}, "Young's modulus": {"bar": "missed, with an error in a change of 20%, against a bar of 13% and 44% for predicting no change", "least_change_taken_as_resolved": "22%"}, "refractive index": {"bar": "missed, with an error in a change of 11%, against a bar of 3.5% and 22% for predicting no change", "least_change_taken_as_resolved": "13%"}, "mean bond length": {"bar": "missed, with an error in a change of 2.7% among films, against a bar of 2% and 22% for predicting no change", "least_change_taken_as_resolved": "4%"}, "mean coordination number": {"bar": "missed, with an error in a change of 13% (15% among films), against a bar of 10% and 69% for predicting no change", "least_change_taken_as_resolved": "17%"}}, "failed": {"Tauc gap, between like materials": "an error in a change of 29%, against a bar of 9% and 24% for predicting no change"}}, "atoms_in_the_cell": {"As": 18, "Sb": 38, "Te": 42}, "density_g_per_cm3": 5.879, "youngs_modulus_gpa": null, "mean_coordination": 2.694, "mean_bond_length_angstrom": 2.808, "formation_energy_ev_per_atom": 0.037, "refractive_index": 5.175, "tauc_gap_ev": 0.659, "bulk_modulus_gpa": null, "shear_modulus_gpa": null, "hse06_gap_between_levels_at_gamma_ev": 0.855, "failures": ["It gave no response to a field. As VASP had left it, its gap in r²SCAN is under 0.25 eV, which is too narrow for a finite field."], "structure_from_the_learned_potential": {"cubic_cell_side_angstrom": 14.636, "positions_angstrom": {"As": [[4.669, 9.343, 11.115], [2.552, 10.152, 10.173], [3.57, 8.072, 12.899], [8.343, 1.215, 11.742], [4.278, 9.122, 3.799], [6.349, 2.134, 0.359], [2.829, 1.884, 8.467], [11.3, 8.279, 5.954], [5.919, 3.239, 10.982], [8.302, 5.376, 4.968], [11.925, 5.929, 0.575], [13.527, 0.154, 12.386], [2.594, 0.61, 12.94], [9.057, 11.832, 5.999], [3.604, 12.722, 4.357], [1.254, 13.643, 9.768], [4.556, 9.475, 0.016], [0.897, 0.981, 11.206]], "Sb": [[2.515, 9.535, 1.815], [2.972, 12.497, 11.469], [3.479, 11.059, 7.851], [5.696, 0.835, 12.155], [0.564, 3.115, 7.654], [2.767, 3.059, 14.063], [13.486, 11.491, 2.792], [8.93, 3.833, 12.374], [12.136, 8.519, 11.606], [7.991, 0.111, 1.072], [11.142, 10.393, 7.688], [13.885, 7.323, 7.674], [8.642, 13.897, 7.7], [12.194, 4.431, 3.767], [9.465, 11.636, 11.447], [0.788, 12.06, 7.058], [5.305, 2.301, 2.895], [5.19, 6.702, 3.024], [4.025, 2.291, 6.067], [6.643, 7.926, 0.794], [6.471, 11.037, 6.153], [14.376, 3.573, 10.398], [0.475, 14.298, 14.536], [1.405, 4.228, 3.074], [7.309, 2.189, 8.946], [11.815, 1.629, 10.445], [3.903, 4.137, 9.43], [13.726, 12.413, 11.159], [3.01, 8.472, 6.55], [5.774, 11.485, 13.22], [5.83, 14.091, 3.575], [5.451, 6.125, 13.473], [8.363, 2.659, 4.537], [9.277, 9.042, 4.397], [9.865, 6.299, 7.074], [13.616, 7.887, 1.295], [13.314, 5.136, 13.101], [11.501, 0.17, 3.867]], "Te": [[10.303, 7.158, 13.575], [13.646, 9.84, 9.078], [5.955, 14.378, 6.395], [7.772, 4.3, 0.541], [1.84, 7.01, 8.781], [2.401, 12.365, 2.067], [9.454, 6.585, 2.958], [5.142, 13.811, 9.72], [6.993, 11.621, 9.386], [6.257, 10.73, 3.177], [11.754, 11.014, 13.051], [14.157, 6.546, 3.863], [11.397, 2.857, 13.305], [0.031, 3.263, 0.198], [12.285, 13.563, 1.275], [10.188, 1.41, 6.363], [12.67, 12.267, 5.382], [5.3, 7.313, 9.596], [11.194, 13.329, 9.435], [12.567, 5.896, 9.781], [2.892, 4.887, 5.403], [8.234, 10.4, 13.904], [9.308, 9.319, 9.659], [9.745, 3.607, 9.405], [9.267, 12.851, 3.601], [14.608, 8.002, 12.779], [13.496, 0.87, 8.012], [7.343, 6.848, 11.379], [2.169, 4.759, 11.638], [7.16, 8.238, 6.23], [11.476, 9.625, 2.038], [0.723, 9.677, 5.364], [10.104, 2.217, 2.271], [1.768, 14.252, 5.422], [0.825, 11.629, 13.532], [12.049, 4.54, 6.58], [13.962, 2.269, 4.183], [2.679, 1.616, 2.203], [5.31, 13.582, 0.443], [3.033, 6.142, 1.302], [9.569, 14.288, 13.391], [6.206, 4.001, 7.001]]}}, "structure_relaxed_by_dft": {"cubic_cell_side_angstrom": 14.738, "positions_angstrom": {"As": [[4.549, 9.281, 11.319], [2.464, 10.122, 10.284], [3.463, 8.061, 13.179], [8.456, 0.852, 11.79], [4.381, 9.384, 3.782], [6.51, 2.55, 0.556], [2.869, 2.162, 8.65], [11.391, 8.358, 6.039], [5.834, 3.738, 11.081], [8.523, 5.492, 5.036], [12.04, 5.987, 0.647], [13.641, 0.124, 12.334], [2.568, 0.562, 12.996], [9.183, 12.039, 6.005], [3.646, 12.883, 4.39], [1.253, 13.655, 9.836], [4.71, 9.458, 0.078], [0.947, 0.972, 11.198]], "Sb": [[2.625, 9.791, 1.777], [2.881, 12.487, 11.565], [3.475, 10.985, 7.971], [5.795, 0.713, 12.296], [0.61, 3.34, 7.75], [2.697, 2.956, 14.171], [13.609, 11.587, 2.672], [8.947, 3.48, 12.389], [12.09, 8.586, 11.799], [8.195, 0.517, 1.229], [11.217, 10.43, 7.768], [13.823, 7.325, 7.691], [8.607, 14.068, 7.691], [12.417, 4.459, 4.047], [9.42, 11.697, 11.59], [0.846, 12.043, 7.151], [5.351, 2.473, 3.011], [5.185, 6.853, 3.198], [4.0, 2.298, 6.198], [6.795, 7.42, 0.823], [6.615, 11.148, 6.013], [14.525, 3.666, 10.503], [0.481, 14.395, 14.598], [1.339, 4.13, 3.123], [7.151, 2.421, 9.094], [11.997, 1.287, 10.349], [3.887, 4.558, 9.366], [13.811, 12.439, 11.166], [2.966, 8.485, 6.53], [5.711, 11.324, 13.068], [5.827, 14.316, 3.642], [5.009, 5.955, 13.838], [8.543, 2.821, 4.437], [9.433, 9.155, 4.369], [9.979, 6.398, 7.195], [13.808, 7.936, 1.217], [13.303, 5.057, 13.267], [11.581, 0.062, 3.916]], "Te": [[10.392, 7.098, 13.683], [13.71, 9.855, 9.115], [5.957, 14.461, 6.484], [7.989, 4.639, 1.156], [1.708, 7.068, 8.693], [2.608, 12.618, 1.981], [9.905, 6.65, 3.152], [5.2, 13.835, 10.007], [7.087, 11.672, 9.359], [6.469, 10.809, 3.052], [11.748, 11.144, 13.124], [14.35, 6.519, 3.976], [11.486, 2.786, 13.377], [14.709, 3.177, 0.234], [12.352, 13.74, 1.267], [10.134, 1.504, 6.4], [12.758, 12.29, 5.229], [5.53, 7.717, 9.46], [11.337, 13.388, 9.406], [12.683, 5.981, 9.983], [2.91, 4.841, 5.384], [8.065, 9.94, 13.508], [9.331, 9.444, 9.716], [9.641, 3.668, 9.597], [9.17, 13.202, 3.632], [14.584, 8.113, 12.989], [13.701, 1.008, 8.037], [7.011, 6.164, 11.207], [2.107, 4.869, 11.635], [7.225, 8.322, 6.071], [11.659, 9.681, 1.9], [0.765, 9.799, 5.302], [10.354, 2.312, 2.229], [1.853, 14.327, 5.599], [0.677, 11.711, 13.677], [12.168, 4.593, 6.86], [14.154, 2.225, 4.316], [2.798, 1.59, 2.124], [5.617, 13.872, 14.645], [3.072, 6.195, 1.385], [9.654, 14.347, 13.709], [6.226, 4.04, 6.973]]}}, "structure_as_vasp_had_left_it": {"cubic_cell_side_angstrom": 14.702, "positions_angstrom": {"As": [[4.638, 9.353, 11.195], [2.484, 10.124, 10.239], [3.57, 8.078, 13.048], [8.399, 0.939, 11.74], [4.378, 9.237, 3.811], [6.497, 2.585, 0.497], [2.746, 1.934, 8.534], [11.38, 8.342, 6.026], [5.875, 3.269, 11.017], [8.485, 5.483, 5.031], [12.009, 5.955, 0.611], [13.6, 0.162, 12.399], [2.615, 0.621, 12.968], [9.172, 11.975, 5.912], [3.618, 12.779, 4.374], [1.18, 13.658, 9.813], [4.686, 9.385, 0.13], [0.93, 0.99, 11.222]], "Sb": [[2.576, 9.618, 1.833], [2.886, 12.517, 11.506], [3.465, 10.996, 7.903], [5.705, 0.742, 12.125], [0.556, 3.26, 7.667], [2.759, 3.04, 14.136], [13.631, 11.581, 2.719], [8.845, 3.595, 12.332], [12.043, 8.565, 11.75], [8.175, 0.562, 1.195], [11.184, 10.444, 7.735], [13.819, 7.34, 7.741], [8.65, 13.97, 7.67], [12.352, 4.418, 4.062], [9.41, 11.719, 11.611], [0.825, 12.052, 7.12], [5.402, 2.436, 2.988], [5.16, 6.71, 3.129], [3.953, 2.178, 6.114], [6.777, 7.437, 0.799], [6.593, 11.11, 6.062], [14.49, 3.561, 10.455], [0.464, 14.353, 14.627], [1.391, 4.242, 3.104], [7.248, 2.232, 8.948], [11.874, 1.364, 10.409], [3.923, 4.205, 9.427], [13.761, 12.436, 11.215], [2.958, 8.477, 6.482], [5.677, 11.435, 13.306], [5.81, 14.186, 3.535], [5.301, 6.038, 13.429], [8.513, 2.823, 4.413], [9.377, 9.124, 4.373], [9.929, 6.41, 7.204], [13.812, 7.877, 1.223], [13.32, 5.057, 13.193], [11.567, 0.157, 3.884]], "Te": [[10.333, 7.125, 13.674], [13.665, 9.893, 9.133], [5.977, 14.338, 6.397], [8.004, 4.643, 1.101], [1.78, 7.094, 8.74], [2.599, 12.478, 1.963], [9.893, 6.617, 3.148], [5.1, 13.833, 9.825], [7.079, 11.663, 9.357], [6.407, 10.77, 3.1], [11.724, 11.111, 13.152], [14.288, 6.492, 3.977], [11.4, 2.841, 13.309], [0.029, 3.236, 0.27], [12.378, 13.712, 1.24], [10.155, 1.513, 6.356], [12.7, 12.35, 5.236], [5.223, 7.41, 9.542], [11.275, 13.363, 9.426], [12.611, 5.978, 9.973], [2.918, 4.796, 5.44], [8.086, 10.164, 13.746], [9.274, 9.455, 9.696], [9.651, 3.68, 9.555], [9.081, 13.226, 3.564], [14.554, 8.083, 12.928], [13.538, 0.989, 8.053], [7.205, 6.627, 11.312], [2.108, 4.797, 11.597], [7.247, 8.264, 6.143], [11.696, 9.649, 1.944], [0.719, 9.778, 5.298], [10.343, 2.362, 2.176], [1.805, 14.306, 5.459], [0.709, 11.675, 13.674], [12.166, 4.622, 6.898], [14.078, 2.18, 4.23], [2.817, 1.622, 2.133], [5.466, 13.906, 0.121], [3.002, 6.153, 1.383], [9.587, 14.332, 13.619], [6.203, 3.932, 6.926]]}}, "notes_on_the_results": {"why_null": "Values of youngs_modulus_gpa, bulk_modulus_gpa and shear_modulus_gpa that aren't known to be sound are left out."}, "run_times": ["melt and quench on a learned NEP in LAMMPS, and an anneal on PET-MAD-S 1.6, 6 runs (98 to 102 atoms): 850 to 1,379 s each on 4 vCPUs (AMD EPYC).", "r²SCAN+rVV10 relaxation in our DFT code, 5 runs (98 to 102 atoms): 75 to 188 s each on 8 vCPUs (AMD EPYC).", "r²SCAN optical spectrum and HSE06 levels in our DFT code, 5 runs (98 to 102 atoms): 118 to 190 s each on 16 vCPUs (AMD EPYC, Intel Xeon)."]}